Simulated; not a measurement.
{"formula": "IrSi3P2", "space_group": "P1", "property": "elastic stiffness", "method": {"name": "r²SCAN, from the stresses under strains of about 1% with the atoms relaxed, at 0 K", "program": "dft", "known_error": "In our tests of r²SCAN on semiconductors and insulators without moments, the bulk modulus was typically 6% from the measured one (167 crystals), and the shear modulus 4%, mostly too high (57)."}, "notes": ["The constants are the independent ones, in Voigt's notation, with x along a and y in the plane of a and b.", "The first three moduli are a polycrystal's, as Hill's means of Reuss's and Voigt's bounds, and they give the sound speeds and the Debye temperature. The hydrostatic bulk modulus is a single crystal's, in the limit of zero pressure. The minimum conductivity is Cahill's estimate of what vibrations alone would carry in the same solid fully disordered, at high temperature, and isn't the crystal's.", "An elastically stable crystal can still have unstable vibrations.", "The values leave out spin–orbit coupling."], "values": {"bulk_modulus_GPa": 142, "shear_modulus_GPa": 95.8, "young_modulus_GPa": 235, "poisson_ratio": 0.22, "elastically_stable": true, "elastic_constants_GPa": {"C11": 261, "C12": 90.8, "C13": 99.1, "C22": 312, "C23": 59.9, "C33": 218, "C44": 88.6, "C55": 120, "C66": 122, "C14": 6.3, "C15": 3.1, "C16": -19.3, "C24": -40.6, "C25": -25.4, "C26": 18.4, "C34": 10.9, "C35": 11.7, "C36": -9.9, "C45": -12.7, "C46": -20.6, "C56": 1.2}, "density_g_per_cm3": 5.61, "hydrostatic_bulk_modulus_GPa": 140, "bulk_modulus_bounds_GPa": [140, 143], "shear_modulus_bounds_GPa": [89.6, 102], "universal_anisotropy_index": 0.72, "bulk_over_shear_modulus": 1.48, "young_moduli_along_x_y_z_GPa": [198, 243, 174], "linear_compressibilities_along_x_y_z_per_TPa": [1.92, 2.11, 3.12], "longitudinal_sound_speed_km_per_s": 6.93, "transverse_sound_speed_km_per_s": 4.13, "mean_sound_speed_km_per_s": 4.57, "debye_temperature_K": 533, "minimum_lattice_thermal_conductivity_W_per_m_K": 1.3}, "structure": {"cell": {"a": 5.12, "b": 5.512, "c": 7.581, "alpha": 94.83, "beta": 93.4, "gamma": 109.32}, "sites": [["Ir", "1a", 0, 0, 0], ["Ir", "1a", 0.1248, 0.2476, 0.3958], ["Si", "1a", 0.1921, 0.7263, 0.8242], ["Si", "1a", 0.339, 0.998, 0.2262], ["Si", "1a", 0.4796, 0.2811, 0.6398], ["Si", "1a", 0.6946, 0.6108, 0.0847], ["Si", "1a", 0.7762, 0.2468, 0.1703], ["Si", "1a", 0.8132, 0.8711, 0.4942], ["P", "1a", 0.3161, 0.3879, 0.8979], ["P", "1a", 0.4302, 0.6502, 0.3099], ["P", "1a", 0.6303, 0.965, 0.7504], ["P", "1a", 0.9207, 0.5218, 0.5714]], "relaxed_in": "r²SCAN", "starting_structure": "a calculated one from the Alexandria database"}, "ground_state": {"method": "r²SCAN", "program": "dft", "energy_above_hull_meV_per_atom": 84, "magnetic_order": "none"}, "notes_on_the_results": {"notes": ["The remaining notes are on the crystal's structure and ground state.", "At its size, the gap in r²SCAN is typically 20 to 40% too narrow, by our tests, and can be under half the real one."]}, "run_times": {"this_property": ["r²SCAN relaxation in a fixed cell for the elastic constants, 12 runs (12 atoms, 280 k-points): from 35 s to 51 s (both of those: 5 steps) on 16 vCPUs (AMD EPYC), summing to 8.4 min."]}}